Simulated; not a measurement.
{"step": "CH3C(CH2)CH2* → tmm* + H*", "abbreviations": {"tmm": "trimethylenemethane, C4H6"}, "face": "η₂-CuAl(001)", "about": "Part of a network of reactions for the thermal atomic layer deposition of CuAl on itself. The slab was cut from the crystal at rev-vdW-DF2's lattice (a = 12.064, b = 4.085, c = 6.914 Å), and is 11.3 Å thick, with its lowest 70% of atoms held and Al and Cu outermost. That cell is monoclinic, with β = 124.9°. In rev-vdW-DF2 it had the lowest surface energy of 43 endings of 6 low-index faces that aren't polar, each in its smallest cell, at chemical potentials midway between those of the film's equilibria with its two neighbouring solids. In rev-vdW-DF2's tests of this slab with Cl, CO and an adatom, a finer k-mesh than the energies' moved an energy of adsorption by up to 0.02 eV (1.6%), a wider cell (where the site was the same) by 0.01 eV (1.1%), and more held layers by 0.05 eV (3.6%), where the percentages are of those energies' mean size. The film is taken to be this form of the crystal, though it may grow in another, or be amorphous.", "method": "Plane-wave PAW DFT in our DFT code. rev-vdW-DF2 made the structures and vibrations, from starts that learned potentials proposed, and r²SCAN+rVV10, optB88-vdW and RPBE are single points on those structures. optB88-vdW is close kin to rev-vdW-DF2, so their agreement shows little, and RPBE has no dispersion, so it binds large fragments too weakly. A star marks what is adsorbed. Each fragment is alone in its cell on a clean face, where a film that grows is crowded and rough. Energies are electronic, with no zero-point energy unless they say so. The slab is Al60Cu55, with its lowest 80 atoms held, in a cell of 1.23 nm² by 27.5 Å, with a dipole correction. Its k-mesh is 2×2 shifted for structures and 3×3 shifted for energies, which are extrapolated from a Gaussian smearing of 0.2 eV. Each energy had a search for lower electronic states. rev-vdW-DF2's also tested for a magnet, and the other methods have spin only where it found one. Wavenumbers are with the slab held still, so by the reduced mass the stretch of a bond to one of its atoms is too low, by up to about half where that atom is much the lighter. Reactants and products are each at their lowest found, and apart, from runs that aren't among those timed here. Atoms count as bonded within 1.22 times the sum of their covalent radii plus 0.1 Å, and hollows of different stacking aren't told apart.", "search": "The learned potential PET-MAD began 18 scans and 40 guesses with the bonds half made, and refined the lowest, which it also tried at 24 other places. Another learned potential climbed from 32 copies of the lowest tops. DFT tried 2 of the lowest paths, and a lower one may exist. Moves between sites and conformers are taken to be faster than the step. One calculator jumped between all these structures, which is the likely cause of any warning on its trajectory's energy.", "known_errors": ["Against 15 barriers of small molecules on Ru, Rh, Ir and NiAl, derived from measurements (three are those of functionals that match molecular beams, one of them RPBE), the mean absolute error was 0.41 eV (46% of the mean size) in rev-vdW-DF2, 0.50 (55%) in r²SCAN+rVV10, 0.35 (39%) in optB88-vdW and 0.16 (18%) in RPBE. On average rev-vdW-DF2 put the 7 from the gas 0.56 eV (77%) too low, the 5 splittings on the surface 0.29 eV (31%) too low and the 3 recombinations 0.28 eV (22%) too high. In rev-vdW-DF2, 29 differences between them of over 0.2 eV (0.87 on average) were 58% off, and 86% had the right sign. So rev-vdW-DF2 missed our pass mark (0.2 eV and 25%, with differences under 50% off and 85% right in sign). RPBE met it. Trends between faces are barely tested. No measured case had a halogen, a precursor or a large ligand, or was on Mo or a silicide.", "A random 162 steps were searched again on PET-MAD alone, about three times as hard and from another seed. In rev-vdW-DF2 its top was over 0.1 eV lower (about 14% of a typical barrier) in 24, and that much higher in 11. Only 10 of the lower ones were converged saddles that lead to the products, and those were at most 0.5 eV lower.", "As a test of the program alone, VASP made r²SCAN+rVV10 single points on the same structures for 1099 steps of smaller fragments without spin. Its barriers differed from our DFT code's by a mean 0.004 eV (0.6% of their mean size), and by at most 0.03."], "outcome": "The top is a saddle that was converged on DFT's forces, with a negative curvature along its mode. DFT relaxations from its two sides gave the structures before and after it. Those could stop at 0.05 eV/Å, so either may be a shelf and no true minimum.", "top_above_the_reactants_eV": {"rev-vdW-DF2": 0.9, "r²SCAN+rVV10": 0.97, "optB88-vdW": 0.89, "RPBE": 1.0, "range": "0.11 eV, 12% of their mean size (0.08 eV without RPBE)"}, "reaction_energy_eV": {"rev-vdW-DF2": -0.26, "r²SCAN+rVV10": -0.19, "optB88-vdW": -0.36, "RPBE": -0.14, "range": "0.22 eV, 93% of their mean size (0.17 eV without RPBE)", "signs": "agree"}, "rates": {"about": "By transition-state theory, at kT/h over the highest in free energy of the top and the two sides, with no tunnelling, diffusion or count of equivalent paths. Where two fragments meet, a constant is per site, and is to be multiplied by both coverages. The adsorbate's atoms vibrate harmonically on a rigid slab, with imaginary modes and those under 50 cm⁻¹ raised to that, which understates the entropy of what is loosely bound.", "°C": [200, 300, 400], "forward": {"rev-vdW-DF2_zero_point_change_to_the_top_eV": -0.19, "rev-vdW-DF2_prefactor_over_the_top_at_300_°C_per_s": "1.6e+12", "log10_rate_constant_per_s": {"rev-vdW-DF2": [4.6, 6.0, 6.9], "r²SCAN+rVV10": [3.8, 5.3, 6.3], "optB88-vdW": [4.6, 6.0, 6.9], "RPBE": [3.5, 5.1, 6.2], "range": [1.1, 0.9, 0.7], "range_without_RPBE": [0.8, 0.7, 0.6]}}, "backward": {"rev-vdW-DF2_zero_point_change_to_the_top_eV": -0.06, "rev-vdW-DF2_prefactor_over_the_top_at_300_°C_per_s": "9.4e+12", "log10_rate_constant_per_s": {"rev-vdW-DF2": [1.3, 3.3, 4.8], "r²SCAN+rVV10": [1.2, 3.3, 4.8], "optB88-vdW": [0.3, 2.5, 4.1], "RPBE": [1.5, 3.5, 5.0], "range": [1.2, 1.0, 0.9], "range_without_RPBE": [1.0, 0.8, 0.7]}}}, "in_rev-vdW-DF2": {"apart": {"CH3C(CH2)CH2*": "C to 1 Al (×2)", "tmm*": "C to 1 Al (×3)", "H*": "H to 1 Al"}, "along_the_path": {"before": {"eV_against_the_top_on_the_structures_mesh": -0.89, "parting_C8–H10_Å": 1.1, "bonded": "C to 1 Al (×2)"}, "top": {"eV_against_the_top_on_the_structures_mesh": 0.0, "parting_C8–H10_Å": 1.8, "bonded": "C to 1 Al (×2); H to 1 Al and 1 Cu"}, "after": {"eV_against_the_top_on_the_structures_mesh": -0.05, "parting_C8–H10_Å": 2.36, "bonded": "C to 1 Al (×2); H to 1 Al and 1 Cu"}}, "at_the_top": {"bonds_to_the_slab_Å": {"C1–Al(s)": [2.07], "C5–Al(s)": [2.06], "H10–Cu(s)": [1.72], "H10–Al(s)": [1.91]}, "own_bonds_Å": {"C1–C4": 1.46, "C4–C5": 1.47, "C4–C8": 1.38}, "bader_charge_e": -1.48, "bader_charges_e": {"C1": -0.55, "C4": 0.02, "C5": -0.57, "C8": -0.1}, "work_function_eV": {"clean": 4.09, "with_it": 4.09}, "d_band_centre_of_the_bonded_atoms_when_clean_eV": -3.45, "largest_move_of_a_slab_atom_Å": 0.49, "wavenumbers_cm-1": "469i 97 112 141 303 368 410 416 457 564 622 657 694 705 848 876 922 958 974 986 1028 1079 1292 1358 1403 1429 1500 2934 2953 2999 3017 3037 3120", "structure_Å": "C1 0.00 0.00 2.24; H2 -0.24 1.07 2.34; H3 -0.72 -0.61 2.80; C4 1.39 -0.32 2.54; C5 2.43 0.67 2.23; H6 3.41 0.41 2.67; H7 2.14 1.68 2.56; C8 1.74 -1.61 2.89; H9 2.77 -1.87 3.14; H10 1.59 -2.31 1.24; H11 0.97 -2.33 3.22; Al(s) -0.45 -0.43 0.26; Al(s) 2.78 1.03 0.23; Cu(s) 0.55 -2.80 -0.05; Al(s) 2.98 -2.63 -0.02"}}, "run_times": ["a search for a fragment's poses with the learned potential PET-MAD (126 atoms): 645 s on 16 vCPUs (AMD EPYC).", "a search for a step's saddles with the learned potential PET-MAD (126 atoms): 683 s on 16 vCPUs (Intel Xeon).", "rev-vdW-DF2 search for a saddle and its ends in our DFT code, with the learned potential PET-MAD choosing the steps (126 atoms): 755 s on 16 vCPUs (AMD EPYC).", "rev-vdW-DF2 relaxation of a slab in our DFT code (115 atoms): 109 s on 16 vCPUs (Intel Xeon).", "rev-vdW-DF2 single point on a slab in our DFT code, with a search for lower electronic states, 3 runs (115 to 126 atoms): 61 to 696 s each on 16 vCPUs (Intel Xeon).", "r²SCAN+rVV10 single point on a slab in our DFT code, with a search for lower electronic states, 2 runs (115 to 126 atoms): 171 to 213 s each on 16 vCPUs (AMD EPYC).", "optB88-vdW single point on a slab in our DFT code, with a search for lower electronic states, 2 runs (115 to 126 atoms): 128 to 266 s each on 16 vCPUs (AMD EPYC, Intel Xeon).", "RPBE single point on a slab in our DFT code, with a search for lower electronic states, 2 runs (115 to 126 atoms): 43 to 48 s each on 16 vCPUs (AMD EPYC).", "searches for saddles and their ends with a learned potential, and not DFT (126 atoms): 16 s on one shared H100.", "rev-vdW-DF2 force constants of an adsorbate by finite differences in our DFT code, 2 runs (126 atoms): 829 to 1,113 s each on 16 vCPUs (AMD EPYC, Intel Xeon)."]}